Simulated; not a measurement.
{"formula": "LaNi2Al9", "space_group": "I4_1/amd", "property": "electric field gradients and quadrupole couplings", "method": {"name": "r²SCAN", "program": "our DFT code", "known_error": "In our tests on 74 crystals, 83 quadrupole couplings of various elements lay typically 10% from the measured ones, and within 25% four times in five, though small ones can be far off."}, "notes": ["The gradients are for atoms at rest. Vzz is the tensor's principal value of largest size. A coupling is the size of eQVzz/h, for the isotope's tabulated quadrupole moment Q (Stone, IAEA, INDC(NDS)-0833, 2021). A site's number counts its element's sites in the structure's order.", "The gradient at Ni is less sure than the known error says. In our repeats of gradients over 0.3 × 10²¹ V/m² that passed our other checks, our DFT code's and VASP's sizes differed by over a quarter at 17 of 48 sites of Ni and 12 of 44 of Ir, against 4% of all others."], "caution": "Some of these results are doubtful; see the notes after them.", "values": {"sites": {"La": {"Vzz_1e21_V_per_m2": -2.73, "asymmetry": 0.0, "isotope": "139La", "quadrupole_coupling_size_MHz": 13.6, "highest_NQR_line_MHz": 2.91}, "Ni": {"Vzz_1e21_V_per_m2": -0.68, "asymmetry": 0.31, "isotope": "61Ni", "quadrupole_coupling_size_MHz": 2.65, "highest_NQR_line_MHz": 1.34}, "Al1": {"Vzz_1e21_V_per_m2": -0.16, "asymmetry": 0.0, "Vzz_axis": "along c", "isotope": "27Al", "quadrupole_coupling_size_MHz": 0.555, "highest_NQR_line_MHz": 0.167}, "Al2": {"Vzz_1e21_V_per_m2": -1.05, "asymmetry": 0.78, "Vzz_axis": "at 35° to its shortest bond (to Ni)", "isotope": "27Al", "quadrupole_coupling_size_MHz": 3.72, "highest_NQR_line_MHz": 1.02}}}, "structure": {"origin_choice": 2, "cell": {"a": 10.541, "c": 6.978}, "sites": [["La", "4a", 0, 0.75, 0.125], ["Ni", "8d", 0, 0, 0.5], ["Al", "4b", 0, 0.25, 0.375], ["Al", "32i", 0.1232, 0.051, 0.1905]], "relaxed_in": "r²SCAN", "starting_structure": "a calculated one from the Alexandria database"}, "ground_state": {"method": "r²SCAN", "program": "our DFT code", "energy_above_hull_meV_per_atom": 29, "magnetic_order": "none"}, "notes_on_the_results": {"notes": ["At Al1, a coarser mesh of k-points changes the gradient by 5%.", "By Löwdin's projections, Al1's p orbital along the axis of Vzz holds 0.76 electrons, and the two across it 0.74 each on average; Al2's p orbital along the axis of Vzz holds 0.80 electrons, and the two across it 0.72 each on average. These counts move charge from anions to cations, so they compare only between sites with like neighbours, and to about 0.03 electron. In our tests an imbalance of under 0.2 electron followed the gradient poorly.", "At La and Ni, a coarser mesh of k-points may change the gradient by up to a quarter, or by 0.04 × 10²¹ V/m² where it is small."]}, "run_times": {"this_property": ["Our DFT code, r²SCAN single point with electric field gradients, 2 runs (24 atoms): 13 s (256 k-points) and 16 s (500 k-points) on 16 vCPUs (AMD EPYC).", "Our DFT code, r²SCAN single point (24 atoms, 256 k-points): 17 s on 16 vCPUs (AMD EPYC).", "Together these used 12 vCPU-minutes."]}}